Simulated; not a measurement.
{"formula": "Ba4Bi3F17", "space_group": "P1", "property": "surface energy and band edges", "of": {"face": "(2 1 -1)", "terminations": ["5 F (out of 8 F), with 13 F at 0.90 Å beneath it as cut", "3 F (out of 8 F), with F at 0.60 Å beneath it as cut"]}, "method": {"name": "r²SCAN on a slab", "program": "dft"}, "notes": ["The cut isn't flat, but goes round some atoms.", "The slab's two sides differ, so its energy and stress are their means, and any pair of numbers is in the order of the terminations.", "The slab is bare and stoichiometric. A learned potential (PET-OMat) chose its cut.", "The values leave out spin–orbit coupling.", "The remaining notes are on the crystal's structure and ground state.", "Without spin–orbit coupling, the gap in r²SCAN of a compound of Pb, Bi or Po can be far wider than the real one, as it is in PbTe and Bi₂Te₃.", "With spin–orbit coupling a gap in r²SCAN is usually too narrow, so it needn't be nearer the real one than the gap without."], "caution": "Some of these results are doubtful; see the notes after them.", "structure": {"cell": {"a": 9.43, "b": 9.477, "c": 9.53, "alpha": 72.69, "beta": 72.76, "gamma": 72.93}, "sites": [["Ba", "1a", 0, 0, 0], ["Ba", "1a", 0.0394, 0.6259, 0.791], ["Ba", "1a", 0.1968, 0.9508, 0.3683], ["Ba", "1a", 0.2467, 0.5773, 0.1722], ["Ba", "1a", 0.3677, 0.2018, 0.9396], ["Ba", "1a", 0.4191, 0.8372, 0.7455], ["Ba", "1a", 0.5709, 0.1577, 0.3276], ["Ba", "1a", 0.6165, 0.7824, 0.1115], ["Bi", "1a", 0.1219, 0.2722, 0.5979], ["Bi", "1a", 0.4618, 0.5055, 0.5209], ["Bi", "1a", 0.6911, 0.425, 0.8978], ["Bi", "1a", 0.7808, 0.0663, 0.671], ["Bi", "1a", 0.8422, 0.7349, 0.4421], ["Bi", "1a", 0.9254, 0.3511, 0.2187], ["F", "1a", 0.0396, 0.0467, 0.6725], ["F", "1a", 0.0479, 0.8139, 0.2694], ["F", "1a", 0.0506, 0.5437, 0.5105], ["F", "1a", 0.0977, 0.1521, 0.1317], ["F", "1a", 0.1226, 0.2832, 0.3431], ["F", "1a", 0.1315, 0.4352, 0.0371], ["F", "1a", 0.171, 0.7472, 0.9208], ["F", "1a", 0.2314, 0.1038, 0.7955], ["F", "1a", 0.2624, 0.4039, 0.7012], ["F", "1a", 0.288, 0.7154, 0.6022], ["F", "1a", 0.3127, 0.8894, 0.0546], ["F", "1a", 0.3294, 0.0623, 0.5109], ["F", "1a", 0.3506, 0.3845, 0.413], ["F", "1a", 0.3827, 0.6791, 0.3189], ["F", "1a", 0.4477, 0.0321, 0.1936], ["F", "1a", 0.4831, 0.346, 0.0776], ["F", "1a", 0.5055, 0.4837, 0.7663], ["F", "1a", 0.5211, 0.6265, 0.9786], ["F", "1a", 0.5655, 0.2349, 0.6089], ["F", "1a", 0.573, 0.9713, 0.8394], ["F", "1a", 0.6019, 0.6942, 0.4552], ["F", "1a", 0.6511, 0.4371, 0.3142], ["F", "1a", 0.6645, 0.9348, 0.5453], ["F", "1a", 0.7065, 0.174, 0.8752], ["F", "1a", 0.7568, 0.6334, 0.7144], ["F", "1a", 0.7626, 0.9102, 0.233], ["F", "1a", 0.7983, 0.244, 0.1051], ["F", "1a", 0.8152, 0.535, 0.0157], ["F", "1a", 0.8529, 0.8692, 0.8865], ["F", "1a", 0.8638, 0.3084, 0.5902], ["F", "1a", 0.8667, 0.1338, 0.3947], ["F", "1a", 0.914, 0.5937, 0.2555], ["F", "1a", 0.9549, 0.8435, 0.5646], ["F", "1a", 0.9722, 0.3331, 0.8182]], "relaxed_in": "r²SCAN", "starting_structure": "a calculated one from the Materials Project", "slab": {"atoms": 240, "thickness_A": 17.3, "surface_cell": {"a": 14.72, "b": 15.31, "gamma": 103.8}}}, "values": {"mean_surface_energy_J_per_m2": null, "ionisation_energy_eV": null, "electron_affinity_eV": null}, "ground_state": {"method": "r²SCAN", "program": "dft", "energy_above_hull_meV_per_atom": 0, "magnetic_order": "none"}, "notes_on_the_results": {"notes": ["As cut, the slab has an electric field inside, from a polar cut or from charge that passes between its sides, and it wasn't relaxed. Another termination of this face needn't have one. Such a field tilts a slab's levels, and makes its energy depend on its thickness. So its figures are unreliable, and none is given as a value.", "The cut breaks 13.3 Ba–F (2.63 to 3.25 Å) and 5.9 Bi–F (2.29 to 2.62 Å) bonds per nm², besides 1.8 F–F (2.82 to 2.88 Å) contacts, for the two new faces together.", "The remaining notes are on the crystal's structure and ground state.", "The ground state's band edges weren't searched for again with spin–orbit coupling, so its gap with that may be too wide."], "on_the_method": {"known_error": "None applies, since it gives no value."}}, "run_times": {"this_property": ["The learned potential PET-OMat, first guess at the structure, which DFT may not use (48 atoms): 12 s on 4 vCPUs (AMD EPYC).", "The learned potential PET-OMat, screening and relaxations of candidate slabs, 8 runs: from 11 s (at most 128 atoms) to 7.2 min (at most 200 atoms, 6 faces) on 16 vCPUs, summing to 25 min.", "r²SCAN single point, 22 runs: from 16 s (48 atoms, 3×3×3 k-mesh) to 20 min (144 atoms, 36 k-points, cell with vacuum) on 16 vCPUs, summing to 93 min.", "r²SCAN single point, 2 runs (240 atoms, 16 k-points, cell with vacuum): 15 to 22 min each on 32 vCPUs (Intel Xeon).", "r²SCAN single point with band energies, 2 runs (48 atoms, bands at 1 k-point): 15 s (8 k-points) and 24 s (12 k-points) on 16 vCPUs (Intel Xeon).", "HSE06 single point with band energies (48 atoms, 8 k-points, bands at 1 k-point): 40 s on 32 vCPUs (Intel Xeon).", "Together these used 51 vCPU-hours.", "These runs were for 10 cuts of its faces together."]}}